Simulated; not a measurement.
{"material": "amorphous SiO₂/largely crystalline HfO₂ with an oxide layer of 50% Ag and 50% Lu, at 10.9×10¹⁴ cations/cm²", "family": "thinner and thicker dipole layers between amorphous silica and largely crystalline hafnia", "design": {"dopant": "Lu", "codopant": "Ag", "share": 50, "cations": 12}, "added_cations_1e14_per_cm2": {"Ag": 5.44, "Lu": 5.44}, "method": "Learned potentials made this structure. NEP89 quenched the two films, and PET-MAD relaxed them, and then, with every mass set to 25 u, melted the middle of the stack at 5000 K, held it at 3200 K for 4.5 ps, cooled it to 1400 K in 9 ps and then to 100 K, and relaxed it. r²SCAN at 500 eV (PAW, Γ point, dipole correction) then relaxed it for up to 12 steps, towards 0.12 eV/Å. Atoms tagged 0 stayed where the potentials put them, and those tagged 2 moved as one body. The undoped stacks' and crystalline oxides' values were calculated beforehand in the DFT code, with the same PAW files. A threshold shift is the vacuum step of a blank, which is the same stack with a layer of HfO₂, less this stack's. The blank's layer has as many cations as this one. What HSE06 adds to the blank is taken from a blank with eight. No cell was tested for whether bonds still join the silica to the hafnia.", "check_against_measurements": "At this dose the method failed its check. With La, Al and Y, mean shifts from the blank were 0.37 V off, where predicting no shift gives 0.29, though the three came out in the measured order. From the stack with no layer, which wasn't the check's zero, they were 0.20 V off. The measured values were interpolated or scaled from other doses, and the other elements and quantities are unchecked at this one. No measured shift was compared for Ag. No measured shift was compared for Lu.", "limits": "There is no silicon channel, gate metal or fixed charge, and the layer was put at the interface by hand. The potentials have no explicit long-range electrostatics. PET-MAD's energies favour large dipoles more than r²SCAN's do, so it probably exaggerates differences between layers. The slab's free faces can set its gap. The melt's height is fixed by an assumed volume for each oxide, which the added thickness mostly repeats.", "note": "This is one small glass. Its step scatters from glass to glass by 0.6 to 1.2 V, depending on the layer, so only the mean of many is a prediction. A state's shares are as the DFT code divides it among the atoms, and another division would give other shares.", "zero_of_the_shifts": "The blank only adds HfO₂ to HfO₂, which should shift nothing, yet its vacuum step lies 0.41 ± 0.05 V from that of the stack with no layer, for an unknown cause. So the zero of these shifts is unsure by about that much, and those from the blank were mostly more negative than the measured ones.", "threshold_shift_of_all_cells_V": {"mean": -1.001, "standard_error": 0.092, "cells": 122, "mean_from_the_stack_with_no_layer": -0.573}, "r2SCAN": {"vacuum_step_hafnia_less_silica_eV": 0.63, "slab_gap_eV": 2.047, "highest_filled_state_shares": {"O": 0.79, "Si": 0.0, "Hf": 0.04, "Lu": 0.0, "Ag": 0.17}, "lowest_empty_state_shares": {"O": 0.45, "Si": 0.03, "Hf": 0.06, "Lu": 0.06, "Ag": 0.4}, "threshold_shift_V": -2.568, "largest_force_left_eV_per_angstrom": 0.179, "dopants": {"Ag": {"effective_coordination_number": 2.94, "oxygen_bond_angstrom": 2.237, "share_of_its_oxygens_on_Si": 0.53, "share_of_its_oxygens_on_Hf": 0.53}, "Lu": {"effective_coordination_number": 4.79, "oxygen_bond_angstrom": 2.18, "share_of_its_oxygens_on_Si": 0.35, "share_of_its_oxygens_on_Hf": 0.65}}, "Si_O_Si_bridges": 43, "oxygens_on_one_Si": 10, "O_O_bonds": 0}, "structure_from_the_learned_potentials": {"cell_angstrom": [10.5, 10.5, 30.0], "elements": "O O Si O O O O Si O O O Si O O O Si O Si Si O O O O O O O Si O Si Si O O O Si O O Si O Si O Si O O O O Si O O Si O Si O O O O Si O O Si O O Si Si O O Si Si O Si Si O O O Hf O Hf O Hf Hf Hf Hf Hf O O O O O Hf O O O O O O O Hf O Hf O Hf O Hf O O Hf O Hf O Hf O O O Hf O O O O Hf O O O O O Hf O Hf Hf O O O Hf O Hf O O O O Hf O Hf O O O O O O Lu O Lu Lu O O Lu O Lu Ag Ag O Lu O O Ag O O Ag O Ag Ag", "tags": "011101100111100111110100110110010101000001100110000011000111101100001101111222121222221211121211222122211122121111222122121211211211111122222121111111111111111111111111", "positions_angstrom": [[8.967, 6.445, 8.337], [9.621, 0.135, 13.515], [1.916, 2.707, 11.811], [4.887, 6.819, 9.896], [9.405, 0.626, 8.223], [8.34, 6.733, 12.569], [9.227, 5.074, 10.507], [9.169, 3.607, 6.468], [5.308, 5.463, 5.509], [8.169, 5.71, 17.016], [7.599, 9.436, 12.159], [7.362, 7.836, 11.843], [3.324, 7.04, 12.124], [7.286, 8.563, 8.101], [1.901, 3.538, 7.75], [10.37, 0.567, 12.188], [7.253, 0.194, 9.532], [2.051, 4.35, 9.123], [8.862, 0.007, 9.575], [2.953, 9.703, 10.054], [4.008, 9.13, 7.59], [3.634, 4.68, 9.288], [6.119, 5.39, 7.942], [0.86, 5.498, 9.01], [2.898, 1.485, 11.431], [5.877, 10.082, 13.916], [3.455, 10.267, 8.585], [7.952, 4.006, 12.483], [2.68, 10.35, 11.528], [6.698, 5.622, 6.39], [3.082, 10.198, 5.428], [9.415, 0.742, 10.894], [2.336, 0.606, 7.761], [6.695, 0.21, 12.705], [7.866, 4.524, 6.043], [0.494, 2.089, 12.433], [9.377, 0.523, 6.596], [7.292, 7.122, 6.034], [1.704, 3.716, 6.147], [3.676, 7.601, 5.294], [1.979, 0.696, 6.167], [1.105, 10.091, 11.832], [5.836, 7.524, 12.271], [3.804, 6.419, 7.474], [4.608, 0.813, 9.108], [4.252, 10.15, 14.283], [5.734, 0.8, 11.504], [8.884, 2.026, 6.144], [8.414, 7.812, 9.011], [9.402, 3.874, 8.053], [4.685, 5.792, 8.665], [0.396, 0.261, 6.019], [1.622, 3.525, 10.455], [2.348, 3.583, 13.086], [2.661, 4.949, 5.584], [9.754, 5.168, 8.958], [0.123, 4.007, 5.786], [10.272, 5.078, 12.97], [7.717, 3.138, 13.965], [5.094, 5.028, 11.806], [7.556, 7.425, 10.317], [7.172, 8.71, 6.467], [8.947, 5.279, 12.088], [6.29, 2.689, 9.861], [8.358, 9.813, 6.098], [4.127, 9.036, 5.973], [3.829, 6.07, 5.891], [2.122, 2.226, 5.591], [4.712, 6.556, 11.504], [5.985, 1.122, 9.868], [5.762, 9.239, 5.801], [9.42, 8.961, 9.54], [9.047, 2.997, 14.772], [5.581, 5.591, 20.564], [5.503, 0.981, 19.039], [3.766, 9.242, 23.171], [0.265, 5.36, 24.651], [2.013, 1.405, 24.274], [9.522, 9.96, 15.402], [7.262, 3.998, 23.181], [5.518, 9.853, 20.128], [2.015, 6.657, 24.279], [9.004, 5.408, 22.699], [7.266, 7.806, 24.706], [9.002, 0.157, 22.688], [0.264, 7.803, 24.702], [3.675, 9.375, 20.886], [0.264, 3.994, 23.176], [7.142, 6.812, 20.67], [4.031, 1.097, 14.937], [3.762, 6.51, 20.29], [5.517, 8.127, 22.89], [7.346, 9.497, 20.982], [2.013, 5.407, 22.696], [7.222, 4.008, 21.078], [6.226, 4.751, 16.862], [7.262, 2.553, 24.704], [7.264, 9.244, 23.171], [9.011, 2.881, 22.887], [1.814, 8.713, 20.16], [9.013, 8.127, 22.887], [0.263, 9.243, 23.172], [7.259, 0.111, 24.645], [0.786, 9.379, 15.882], [3.955, 8.228, 17.225], [10.417, 8.977, 21.153], [9.01, 1.407, 24.273], [5.512, 2.881, 22.89], [9.158, 7.059, 20.819], [5.516, 5.41, 22.697], [0.673, 4.746, 16.078], [5.47, 8.589, 18.59], [9.849, 5.079, 17.818], [4.032, 8.858, 15.222], [3.766, 0.108, 24.644], [2.016, 2.878, 22.884], [0.264, 2.551, 24.696], [9.052, 3.473, 20.467], [5.511, 0.158, 22.686], [3.765, 7.802, 24.701], [3.819, 4.116, 21.065], [2.014, 8.128, 22.887], [0.907, 6.879, 20.597], [5.516, 6.657, 24.284], [4.34, 3.983, 16.473], [2.479, 4.474, 17.028], [5.512, 1.404, 24.274], [7.906, 10.063, 18.342], [1.484, 4.935, 18.656], [0.256, 0.11, 24.644], [9.12, 10.081, 19.976], [0.398, 3.933, 21.102], [2.149, 5.316, 20.569], [8.745, 1.546, 19.979], [0.711, 10.28, 19.244], [2.308, 8.152, 18.368], [7.261, 5.361, 24.661], [9.013, 6.658, 24.283], [3.761, 2.55, 24.703], [3.764, 3.994, 23.178], [2.011, 0.155, 22.691], [8.127, 8.666, 15.814], [3.764, 5.36, 24.653], [9.33, 3.32, 18.319], [9.274, 5.402, 19.691], [3.515, 9.898, 12.826], [1.447, 0.366, 17.377], [7.261, 1.701, 13.205], [8.06, 1.611, 17.845], [4.474, 1.703, 17.035], [6.524, 2.66, 16.947], [9.149, 8.01, 19.103], [5.983, 3.248, 11.778], [3.517, 10.269, 17.404], [0.454, 3.614, 14.304], [1.478, 6.164, 12.336], [4.25, 3.469, 14.194], [5.809, 4.835, 18.744], [7.453, 7.95, 17.713], [9.74, 0.937, 16.639], [6.46, 3.926, 14.54], [1.022, 7.271, 16.0], [3.03, 6.388, 16.444], [2.326, 2.411, 17.149], [3.444, 6.617, 14.316], [5.69, 6.81, 16.688], [6.297, 7.546, 14.678], [4.748, 2.446, 20.258]]}, "structure_after_r2SCAN": {"cell_angstrom": [10.5, 10.5, 30.0], "elements": "O O Si O O O O Si O O O Si O O O Si O Si Si O O O O O O O Si O Si Si O O O Si O O Si O Si O Si O O O O Si O O Si O Si O O O O Si O O Si O O Si Si O O Si Si O Si Si O O O Hf O Hf O Hf Hf Hf Hf Hf O O O O O Hf O O O O O O O Hf O Hf O Hf O Hf O O Hf O Hf O Hf O O O Hf O O O O Hf O O O O O Hf O Hf Hf O O O Hf O Hf O O O O Hf O Hf O O O O O O Lu O Lu Lu O O Lu O Lu Ag Ag O Lu O O Ag O O Ag O Ag Ag", "tags": "011101100111100111110100110110010101000001100110000011000111101100001101111222121222221211121211222122211122121111222122121211211211111122222121111111111111111111111111", "positions_angstrom": [[8.967, 6.445, 8.337], [9.795, -0.138, 13.503], [1.889, 2.63, 11.798], [4.846, 6.82, 9.888], [9.405, 0.626, 8.223], [8.199, 6.483, 12.542], [9.232, 4.99, 10.487], [9.169, 3.607, 6.468], [5.308, 5.463, 5.509], [8.18, 5.466, 17.082], [7.668, 9.209, 12.147], [7.316, 7.652, 11.813], [3.159, 7.103, 12.056], [7.286, 8.563, 8.101], [1.901, 3.538, 7.75], [10.413, 0.419, 12.164], [7.256, 0.233, 9.525], [2.04, 4.335, 9.134], [8.85, 0.003, 9.576], [3.011, 9.667, 10.044], [4.008, 9.13, 7.59], [3.624, 4.677, 9.278], [6.119, 5.39, 7.942], [0.86, 5.498, 9.01], [2.95, 1.44, 11.493], [5.901, 9.874, 13.911], [3.455, 10.267, 8.585], [7.86, 3.796, 12.378], [2.742, 10.276, 11.538], [6.698, 5.622, 6.39], [3.082, 10.198, 5.428], [9.441, 0.672, 10.903], [2.336, 0.606, 7.761], [6.712, -0.058, 12.659], [7.866, 4.524, 6.043], [0.508, 1.954, 12.432], [9.377, 0.523, 6.596], [7.292, 7.122, 6.034], [1.704, 3.716, 6.147], [3.676, 7.601, 5.294], [1.979, 0.696, 6.167], [1.158, 10.007, 11.725], [5.761, 7.493, 12.223], [3.804, 6.419, 7.474], [4.608, 0.813, 9.108], [4.288, 9.91, 14.308], [5.668, 0.466, 11.51], [8.884, 2.026, 6.144], [8.414, 7.812, 9.011], [9.402, 3.874, 8.053], [4.685, 5.792, 8.665], [0.396, 0.261, 6.019], [1.623, 3.435, 10.424], [2.288, 3.562, 13.042], [2.661, 4.949, 5.584], [9.754, 5.168, 8.958], [0.123, 4.007, 5.786], [10.199, 4.898, 12.966], [7.65, 2.771, 13.735], [4.864, 5.085, 11.878], [7.551, 7.329, 10.275], [7.172, 8.71, 6.467], [8.87, 5.057, 12.064], [6.16, 2.622, 10.135], [8.358, 9.813, 6.098], [4.127, 9.036, 5.973], [3.829, 6.07, 5.891], [2.122, 2.226, 5.591], [4.56, 6.609, 11.494], [5.945, 1.061, 9.976], [5.762, 9.239, 5.801], [9.411, 8.956, 9.529], [8.881, 2.893, 14.705], [5.523, 5.323, 20.661], [5.464, 0.641, 19.09], [3.719, 8.902, 23.2], [0.218, 5.02, 24.68], [1.966, 1.065, 24.303], [9.625, 9.675, 15.361], [7.215, 3.658, 23.21], [5.467, 9.527, 20.195], [1.968, 6.317, 24.308], [8.957, 5.068, 22.728], [7.219, 7.465, 24.734], [8.955, -0.183, 22.716], [0.217, 7.463, 24.73], [3.63, 9.044, 20.926], [0.217, 3.654, 23.205], [7.078, 6.531, 20.819], [4.07, 0.827, 15.029], [3.709, 6.215, 20.384], [5.47, 7.787, 22.919], [7.333, 9.213, 20.938], [1.966, 5.067, 22.724], [7.175, 3.683, 21.104], [6.249, 4.525, 17.006], [7.214, 2.212, 24.732], [7.216, 8.903, 23.2], [8.964, 2.541, 22.916], [1.778, 8.387, 20.195], [8.966, 7.787, 22.916], [0.216, 8.902, 23.201], [7.211, -0.23, 24.674], [0.861, 9.056, 15.883], [3.969, 7.956, 17.249], [10.357, 8.67, 21.156], [8.963, 1.067, 24.302], [5.465, 2.541, 22.918], [9.079, 6.765, 20.882], [5.468, 5.069, 22.726], [0.66, 4.483, 16.117], [5.507, 8.306, 18.599], [9.874, 4.889, 17.926], [4.065, 8.578, 15.194], [3.718, -0.232, 24.673], [1.968, 2.538, 22.913], [0.217, 2.211, 24.725], [9.01, 3.161, 20.5], [5.464, -0.182, 22.714], [3.717, 7.462, 24.73], [3.777, 3.785, 21.084], [1.967, 7.788, 22.916], [0.869, 6.566, 20.584], [5.468, 6.316, 24.312], [4.386, 3.715, 16.562], [2.476, 4.195, 17.067], [5.465, 1.063, 24.303], [8.088, 9.823, 18.148], [1.486, 4.652, 18.686], [0.209, -0.23, 24.672], [9.111, 9.778, 19.931], [0.36, 3.617, 21.125], [2.099, 4.994, 20.63], [8.746, 1.253, 19.904], [0.693, 9.942, 19.216], [2.348, 7.873, 18.402], [7.214, 5.021, 24.69], [8.966, 6.318, 24.312], [3.714, 2.21, 24.732], [3.717, 3.654, 23.207], [1.964, -0.185, 22.72], [8.214, 8.369, 15.704], [3.717, 5.02, 24.682], [9.416, 3.096, 18.328], [9.201, 5.098, 19.769], [3.503, 9.789, 12.859], [1.501, 0.071, 17.386], [7.533, 1.284, 13.046], [8.26, 1.399, 17.724], [4.542, 1.422, 17.131], [6.619, 2.459, 16.967], [9.055, 7.675, 19.125], [5.53, 3.24, 11.997], [3.567, 9.978, 17.387], [0.337, 3.42, 14.334], [1.391, 6.134, 12.516], [3.823, 3.136, 14.504], [5.788, 4.618, 18.82], [7.485, 7.735, 17.631], [9.922, 0.757, 16.471], [6.159, 3.238, 14.095], [1.052, 6.945, 15.789], [3.031, 6.1, 16.465], [2.383, 2.123, 17.189], [3.564, 6.344, 14.319], [5.712, 6.546, 16.651], [6.369, 7.296, 14.649], [4.692, 2.13, 20.264]]}, "run_times": ["melt and quench of 2 cells with the learned potential PET-MAD, 64 runs (168 atoms): 2,308 to 5,326 s each on 4 vCPUs (AMD EPYC, Intel Xeon).", "r²SCAN relaxation, 125 runs (168 atoms): 147 to 1,434 s each on 16 vCPUs (AMD EPYC, Intel Xeon).", "HSE06 single point, 4 runs (168 atoms): 546 to 1,213 s each on 16 vCPUs (AMD EPYC, Intel Xeon)."]}